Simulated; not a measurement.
{"formula": "ZnMnO2", "space_group": "I-42d", "property": "piezoelectric response", "method": {"name": "r²SCAN+U (U = 1.7 eV on Mn), from the Berry phases and stresses of strained cells, the Born charges and the vibrations at Γ, at 0 K, with those charges from Berry phases, and with the electronic permittivity in HSE06, in its magnetic order", "program": "dft", "known_error": "In our tests of r²SCAN on three crystals like wurtzite, d₃₃ was 2 to 20% from the measured one, and a soft crystal's coefficients, or those whose electrons' and atoms' parts largely cancel, can be much further off; none of those tests was on a magnet."}, "notes": ["Perturbation theory here doesn't take r²SCAN with spin, so the electronic permittivity, on which k² and g rest in part, is HSE06's. In our tests HSE06's electronic permittivity was 5% below the measured one in MnO, and 7 to 25% below PBEsol+U's in four oxides.", "The coefficients are the independent ones of one domain, in Voigt's notation, with x along a and y in the plane of a and b. e is for a held strain, and d for a free crystal. Both change sign in the inverted crystal.", "The remaining notes are on the crystal's structure and ground state.", "In our tests on oxides of divalent Mn or Ni, the gap in r²SCAN with a U was mostly too narrow, by up to 1.8 eV.", "r²SCAN+U can choose the wrong magnetic order, or give one to a crystal that really has none."], "structure": {"cell": {"a": 4.67, "c": 9.179}, "sites": [["Zn", "4a", 0, 0, 0], ["Mn", "4b", 0, 0, 0.5], ["O", "8d", 0.2356, 0.25, 0.125]], "relaxed_in": "r²SCAN+U (U = 1.7 eV on Mn)", "starting_structure": "a calculated one from the Open Quantum Materials Database"}, "values": {"largest_longitudinal_e_C_per_m2": 0.85, "largest_longitudinal_d_pC_per_N": 8.4, "largest_shear_d_pC_per_N": 16.2, "size_of_hydrostatic_d_pC_per_N": 0.0, "largest_longitudinal_g_mV_m_per_N": 98.5, "largest_thickness_coupling_k2_percent": 4.6, "largest_shear_thickness_coupling_k2_percent": 13.1, "largest_clamped_film_e31f_C_per_m2": 0.88, "largest_harvesting_figure_GPa": 9.9, "e_C_per_m2": {"e14": 0.71, "e36": 0.79}, "d_pC_per_N": {"d14": 13.8, "d36": 16.2}, "elastic_constants_GPa": {"C11": 159, "C12": 126, "C13": 123, "C33": 148, "C44": 51.3, "C66": 48.9}}, "ground_state": {"method": "r²SCAN+U", "program": "dft", "energy_above_hull_meV_per_atom": 15, "magnetic_order": "antiferromagnetic"}, "notes_on_the_results": {"notes": ["The longitudinal e is largest in size along (x, y, z) = (0.58, 0.58, 0.58), at +0.85 C/m². Of that, −0.84 comes from the electrons with the atoms held, and +1.69 from the atoms' shifts, to which the vibration at 391 cm⁻¹ (79% O and 13% Mn, by kinetic energy) gives +1.12.", "A plate's most nearly longitudinal thickness vibration has a coupling k² of up to 4.6%, with the plate's normal along (x, y, z) = (0.57, 0.57, 0.58). Along it, the static permittivity with the cell held is 8.4, and the stiffness against stretching is 202 GPa. A shear thickness vibration's k² is up to 13.1%, with the normal along (x, y, z) = (0.71, 0.00, 0.70). Its motion is along (x, y, z) = (0.00, 1.00, 0.00), with an e of 0.75 C/m² in size and a stiffness at zero field of 50.1 GPa. The static permittivity along that normal is 8.4.", "In a film that its substrate holds in the plane, the transverse coefficient e₃₁,f, which is the charge on its faces for a stretch in the plane, is up to 0.88 C/m² in size, with the film's normal along (x, y, z) = (0.58, 0.58, 0.57). With that normal, e₃₁,f is −0.88 C/m² for a stretch along (x, y, z) = (0.71, −0.71, 0.00), against −0.81 for one across that. Of the −0.88, +0.85 comes from the electrons with the atoms held, and −1.73 from the atoms' shifts, to which the vibration at 386 cm⁻¹ (79% O and 12% Mn, by kinetic energy) gives −0.94. The harvesting figure e₃₁,f²/ε is up to 9.9 GPa, with the normal along (x, y, z) = (0.58, 0.58, 0.57), where the film's relative permittivity is 8.8.", "In size, the largest longitudinal d is 8.4 pC/N, along (x, y, z) = (0.58, 0.58, 0.58). The largest voltage coefficient g of a plate with electrodes on its faces, which is d over the free crystal's permittivity, both along its normal, is 98.5 mV m/N, along (x, y, z) = (0.58, 0.58, 0.57). The largest shear coefficient of any cut is 16.2 pC/N in size, with the field along c, and the shear in the plane normal to the field. The crystal isn't polar, so an equal pressure on all sides gives no polarisation.", "For comparison, the crystal was relaxed again and calculated wholly in PBEsol, with a U of 3.9 eV on Mn. Its volume there is the same. Its gap on the k-mesh is then 0.90 eV. That gives a largest longitudinal e of 0.84 C/m² and d of 8.6 pC/N. That relaxation, and any run in PBEsol with phonons or Berry phases, count in this record's times, but not in its values."]}, "run_times": {"this_property": ["r²SCAN+U finite-difference Γ-point phonons with their ground state (8 atoms, 245 k-points, spin-polarised): 81 s on 16 vCPUs (AMD EPYC).", "r²SCAN+U single point with Berry-phase polarisation, 4 runs (8 atoms, spin-polarised): from 19 s (8×8×8 k-mesh) to 29 s (7×7×7 k-mesh) on 4 vCPUs (AMD EPYC), summing to 95 s.", "r²SCAN+U single point with Berry-phase polarisation, 9 runs (8 atoms, spin-polarised): from 13 s to 23 s (both of those: 8×8×8 k-mesh) on 16 vCPUs (AMD EPYC), summing to 2.9 min.", "HSE06 single point (8 atoms, 75 k-points, spin-polarised): 19 s on 16 vCPUs (AMD EPYC).", "HSE06 DFPT permittivity and Born charges with their ground state (8 atoms, 75 k-points, further k-points of its own for the field's response, spin-polarised): 7.2 min on 16 vCPUs (AMD EPYC).", "PBEsol+U single point, 3 runs (8 atoms, spin-polarised): from 6 s (5×5×5 k-mesh) to 13 s (8×8×8 k-mesh) on 4 vCPUs (AMD EPYC), summing to 29 s.", "PBEsol+U relaxation (8 atoms, 200 k-points, spin-polarised, 4 steps): 13 s on 4 vCPUs (AMD EPYC).", "PBEsol+U single point with band energies, 2 runs (8 atoms, 400 k-points, spin-polarised): 13 s (bands at 3 k-points) and 19 s (bands at 150 k-points) on 4 vCPUs (AMD EPYC).", "PBEsol+U DFPT Γ-point phonons, permittivity and Born charges with their ground state (8 atoms, 245 k-points, 9×9×9 k-mesh for the density and further k-points of its own for the field's response, spin-polarised): 74 s on 16 vCPUs (AMD EPYC).", "PBEsol+U single point with Berry-phase polarisation (8 atoms, 10×10×10 k-mesh, spin-polarised): 20 s on 4 vCPUs (AMD EPYC).", "PBEsol+U single point with Berry-phase polarisation, 4 runs (8 atoms, 10×10×10 k-mesh, spin-polarised): 16 to 29 s each on 16 vCPUs (AMD EPYC), summing to 92 s.", "Together these used 4.1 vCPU-hours."]}}